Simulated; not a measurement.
{"formula": "LaGaF6", "space_group": "Fm-3m", "property": "refractive index and optical absorption", "method": {"name": "r²SCAN by independent particles, moved to HSE06's gap, without excitons, local fields, phonons or spin–orbit coupling", "program": "dft", "known_error": "In our tests on 54 crystals with direct gaps over 1.2 eV, it missed the refractive index measured below the gap by 3% on average, while Abbe numbers were about a quarter too high, and absorption near the edge was often only half the measured."}, "notes": ["r²SCAN misplaces the f levels of La, so the transitions from or to them are unreliable.", "The onsets rest on HSE06's gap, which is too narrow in such halides, and leave out excitons, which lower a real edge and so take back part of that error. In our tests on five, that gap lay from 1.5 eV under the measured edge of absorption to 0.3 above it.", "The remaining notes are on the crystal's structure and ground state.", "The gap of a halide in r²SCAN is typically 25 to 35% too narrow, by our tests."], "values": {"refractive_index_at_long_wavelengths": 1.39, "electronic_permittivity": 1.92, "refractive_index_at_589_nm": 1.39, "abbe_number": 89, "onset_of_direct_absorption_at_1_per_μm_eV": 9.08, "onset_above_band_gap_eV": 0.13, "onset_of_direct_absorption_at_10_per_μm_eV": 9.13, "direct_absorption_at_589_nm_per_μm": 0, "efficiency_of_an_ideal_solar_cell_0.5_μm_thick_by_direct_absorption_percent": 0.0}, "structure": {"cell": {"a": 8.439}, "sites": [["La", "4a", 0, 0, 0], ["Ga", "4b", 0.5, 0.5, 0.5], ["F", "24e", 0.2761, 0, 0]], "relaxed_in": "r²SCAN", "starting_structure": "a calculated one from the Alexandria database"}, "ground_state": {"method": "r²SCAN", "program": "dft", "energy_above_hull_meV_per_atom": 82, "magnetic_order": "none"}, "notes_on_the_results": {"notes": ["Every transition is moved up by 1.57 eV, which makes the least direct gap 8.95 eV, as in HSE06. That is also its band gap.", "The transition across r²SCAN's least direct gap, at Γ, is forbidden or nearly so: its Kane energy 2|p|²/m is under 0.01 eV. The first transition at that point whose mean Kane energy is 1 eV or more lies 0.87 eV higher.", "Up to 16 eV, the mean ε₂, smoothed, has peaks of 0.33 at 9.2 eV, 3.3 at 11.2 eV, 1.7 at 12.1 eV and 1.7 at 14.8 eV."]}, "run_times": {"this_property": ["HSE06 single point (8 atoms, 4×4×4 k-mesh): 9 s on 16 vCPUs (AMD EPYC).", "r²SCAN single point with independent-particle optics, 2 runs (8 atoms, 5×5×5 k-mesh): 6 s (1 k-point for the optics, 34 empty bands) and 36 s (47 empty bands) on 4 vCPUs (AMD EPYC).", "Together these used 5.2 vCPU-minutes."]}}